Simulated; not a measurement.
{"formula": "RbLaSiTe4", "space_group": "P2_1/m", "property": "effective masses", "method": {"name": "r²SCAN+rVV10 without spin–orbit coupling or phonons, as the bare bands' conductivity masses, averaged over each edge's carriers at 300 K", "program": "The DFT code and BoltzTraP2 26.3.1", "known_error": "In our tests against HSE06 with spin–orbit coupling, r²SCAN's mean masses were 8% off for the electrons of 12 semiconductors and 13% off for the holes of nine, which were mostly too light."}, "notes": ["A carrier's mass is the harmonic mean over directions.", "The distance to the next band is the least at one k-point, among the states within 0.1 eV of the edge.", "Spin–orbit coupling on its heavy atoms can change the masses markedly.", "Coordinates of k are in the reciprocal axes of the conventional cell.", "The remaining notes are on the crystal's structure and ground state.", "The gap in r²SCAN+rVV10 is typically 20 to 30% too narrow, by our tests.", "With spin–orbit coupling a gap in r²SCAN+rVV10 is usually too narrow, so it needn't be nearer the real one than the gap without."], "values": {"electron_mass_mₑ": 0.56, "electron_masses_by_direction_mₑ": {"along b": 0.31, "at 10° from a": 0.64, "at 10° from the normal to the ab plane": 1.8}, "electron_density_of_states_mass_mₑ": 0.65, "effective_density_of_conduction_states_at_300_K_per_cm3": 1.3e+19, "conduction_bottom_at": "zone-boundary point k = (0.5, 0, 0)", "distance_to_the_next_conduction_band_eV": 0.32, "hole_mass_mₑ": 0.53, "hole_masses_by_direction_mₑ": {"along b": 0.21, "at 5° from a": 1.9, "at 5° from the normal to the ab plane": 3.1}, "hole_density_of_states_mass_mₑ": 0.95, "effective_density_of_valence_states_at_300_K_per_cm3": 2.3e+19, "valence_top_at": "Γ", "distance_to_the_next_valence_band_eV": 0.3}, "structure": {"cell": {"a": 7.274, "b": 7.53, "c": 9.866, "beta": 108.7}, "sites": [["Rb", "2e", 0.2492, 0.25, 0.0606], ["La", "2e", 0.2347, 0.25, 0.5549], ["Si", "2e", 0.7891, 0.25, 0.6825], ["Te", "2e", 0.5897, 0.25, 0.4228], ["Te", "2e", 0.5975, 0.25, 0.8508], ["Te", "4f", 0.0165, 0.5096, 0.7248]], "relaxed_in": "r²SCAN+rVV10", "starting_structure": "a calculated one from the Alexandria database"}, "ground_state": {"method": "r²SCAN+rVV10", "program": "dft", "energy_above_hull_meV_per_atom": 0, "magnetic_order": "none"}, "run_times": {"this_property": ["r²SCAN+rVV10 single point with band energies, 6 runs (14 atoms, 24 k-points): from 9 s (bands at 35 k-points) to 36 s (bands at 320 k-points) on 16 vCPUs, summing to 2.4 min.", "BoltzTraP2, band interpolation and Boltzmann transport (14 atoms, 5 bands, 682 irreducible k-points): 12 s on 4 vCPUs (Intel Xeon).", "Together these used 39 vCPU-minutes."]}}